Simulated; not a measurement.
{"formula": "Co3InSnS2", "space_group": "R-3m", "property": "point defect", "of": {"defect": "Sn vacancy"}, "method": {"name": "HSE06 supercell at one k-point, with the atoms held where r²SCAN left them after a search in PBEsol, and corrected for its size", "program": "VASP 6.6.1, with our DFT code for the band gap and the permittivities, and pydefect 0.10.1 for the correction", "known_error": "This sort of defect wasn't checked systematically, but donors' levels deeper than 0.1 eV were 0.3 eV from measured ones on average, and anion vacancies' 0.5 eV."}, "notes": ["Charges from +2 to −4 were calculated, in a supercell of 56 atoms whose images lie 10.5 Å apart. There, at one mean-value k-point, away from Γ, VASP relaxed 21 defect structures with PBEsol, and then, with r²SCAN, the best at each charge that the defect held. A relaxation stops, often at its first step in the second functional, once it is predicted to gain under 4 meV more in the first or 8 meV in the second, and that gain is counted. One that runs out of steps may have up to 50 meV left. The size correction (after Kumagai and Oba) uses a static permittivity of 51 to 52 by axis.", "VASP then ran HSE06 on six of the defect's structures and on the perfect cell, with the atoms held. Those are the states that were stable in r²SCAN or might become so, and the hybrid hasn't tested any other charge. The valence-band top is the perfect cell's highest level, moved by r²SCAN's step from its k-point to the true top, and the gap of 0.7 eV is HSE06's by our DFT code. These values leave out spin–orbit coupling, which hardly changes the ground state's gap.", "The remaining notes are on the crystal's structure and ground state.", "r²SCAN puts the magnetic metals Cr, Fe and Co too low in energy beside many of their compounds, so this crystal's energy above the hull may be too high."], "caution": "Some of these results are doubtful; see the notes after them.", "structure": {"cell": {"a": 5.252, "c": 13.528}, "sites": [["Co", "9d", 0.5, 0, 0.5], ["In", "3a", 0, 0, 0], ["Sn", "3b", 0, 0, 0.5], ["S", "6c", 0, 0, 0.279]], "relaxed_in": "r²SCAN", "starting_structure": "a calculated one from the Materials Project"}, "values": {"stable_charges": null, "transition_levels": null}, "ground_state": {"method": "r²SCAN", "program": "our DFT code", "energy_above_hull_meV_per_atom": 34, "magnetic_order": "none"}, "notes_on_the_results": {"notes": ["Its levels in HSE06 aren't settled, since not every run finished soundly.", "Counting from the valence-band top, the study from r²SCAN's energies, in the same gap, has (+1/0) at 0.35 eV; (0/−1) at 0.41 eV.", "These further numbers aren't settled. HSE06 has only a state at a charge of −4, and so no level.", "The remaining notes are on the crystal's structure and ground state.", "In r²SCAN, a gap as narrow as this crystal's is often half the real one, or less."]}, "run_times": {"this_property": ["Our DFT code, r²SCAN single point (7 atoms, 108 k-points): 7 s on 4 vCPUs (AMD EPYC).", "Our DFT code, HSE06 single point with band energies, 2 runs (7 atoms, 5×5×5 k-mesh): 35 s (bands at 3 k-points) and 49 s (bands at 5 k-points) on 16 vCPUs (AMD EPYC).", "Our DFT code, HSE06 single point (7 atoms, 5×5×5 k-mesh): 21 s on 16 vCPUs (AMD EPYC).", "Our DFT code, r²SCAN single point with band energies (7 atoms, 6×6×6 k-mesh, bands at 4 k-points): 7 s on 4 vCPUs (AMD EPYC).", "Our DFT code, r²SCAN DFPT Γ-point phonons, permittivity and Born charges with their ground state (7 atoms, 7×7×7 k-mesh, further k-points of its own for the field's response): 45 s on 16 vCPUs (AMD EPYC).", "pydefect, finite-size charge corrections, 27 runs: 2 to 3 s each on 4 vCPUs, summing to 62 s.", "Its runs, timed or not, include those on the perfect crystal, and the semilocal search for the defect's structures."]}}